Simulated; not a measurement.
{"fragment": "C2H2", "formula": "C2H2", "face": "NiSi(010)", "about": "Part of a network of reactions for the thermal atomic layer deposition of NiSi on itself. The slab was cut from the crystal at rev-vdW-DF2's lattice (a = 5.156, b = 3.364, c = 5.600 Å), and is 6.7 Å thick, with its lowest 40% of atoms held and Ni and Si outermost. In rev-vdW-DF2 its surface energy is 16% above that of the lowest face that was tried, (111), at chemical potentials midway between those of the film's equilibria with its two neighbouring solids. In rev-vdW-DF2's tests of this slab with Cl, CO and an adatom, a finer k-mesh than the energies' moved an energy of adsorption by up to 0.01 eV (0.9%), a wider cell (where the site was the same) by 0.05 eV (3.9%), and more held layers by 0.03 eV (2.3%), where the percentages are of those energies' mean size. Large adsorbates in the wide cell also shift the top atoms sideways, by up to 0.5 Å, which those tests don't cover. ", "method": "Plane-wave PAW DFT. rev-vdW-DF2 made the structures and vibrations, from starts that learned potentials proposed, and r²SCAN+rVV10, optB88-vdW and RPBE are single points on those structures. optB88-vdW is close kin to rev-vdW-DF2, so their agreement shows little, and RPBE has no dispersion, so it binds large fragments too weakly. A star marks what is adsorbed. Each fragment is alone in its cell on a clean face, where a film that grows is crowded and rough. Energies are electronic, with no zero-point energy unless they say so. The slab is Ni40Si40, with its lowest 32 atoms held, in a cell of 1.16 nm² by 22.5 Å, with a dipole correction. Its k-mesh is 2×2 shifted for structures and 3×3 shifted for energies, which are extrapolated from a Gaussian smearing of 0.2 eV. Each energy had a search for lower electronic states. rev-vdW-DF2's also tested for a magnet, and the other methods have spin only where it found one. Free molecules and solids were relaxed in rev-vdW-DF2 too, in cells and meshes of their own, and each method has one cutoff for them and the slab. Atoms count as bonded within 1.22 times the sum of their covalent radii plus 0.1 Å, and hollows of different stacking aren't told apart. Wavenumbers are with the slab held still, so by the reduced mass the stretch of a bond to one of its atoms is too low, by up to about half where that atom is much the lighter.", "search": "The learned potential PET-MAD relaxed 40 starts, which were made by docking it at random sites. It then tried 16 changes to the lowest. Another learned potential relaxed 96 more starts. DFT relaxed 3 of the proposed structures.", "known_errors": ["Against 9 binding energies of H, O and small molecules on Ru, Rh and Ir, derived from measurements, the mean absolute error was 0.33 eV (29% of the mean size) in rev-vdW-DF2, 0.49 (43%) in r²SCAN+rVV10, 0.33 (29%) in optB88-vdW and 0.29 (25%) in RPBE. In rev-vdW-DF2, all of them were too strong. RPBE's error is mostly that of NH₃ and two alkanes, which it binds too weakly or not at all. In rev-vdW-DF2, 7 differences between them of over 0.2 eV (0.61 on average) were 25% off, and 100% had the right sign. So rev-vdW-DF2 missed our pass mark (0.2 eV and 25%, with differences under 50% off and 85% right in sign). Trends between faces are barely tested. No measured case had a halogen, a precursor or a large ligand, or was on Mo or a compound.", "A random 75 early fragments were searched again, about three times as hard and from another seed. In rev-vdW-DF2 that found a state over 0.1 eV lower (3% of a mean formation energy) in 6 of them, by at most 0.8 eV. The larger ones among them had had about 50 to 65 starts on PET-MAD, where later ones have 112."], "adsorption_energy_eV": {"reaction": "C2H2(g) → C2H2*", "rev-vdW-DF2": -2.76, "r²SCAN+rVV10": -3.11, "optB88-vdW": -2.69, "RPBE": -2.14, "range": "0.97 eV, 36% of their mean size (0.42 eV without RPBE)", "signs": "agree"}, "formation_energy_eV": {"reaction": "2 CH4(g) → C2H2* + 3 H2(g)", "rev-vdW-DF2": 1.74, "r²SCAN+rVV10": 1.79, "optB88-vdW": 1.74, "RPBE": 2.39, "range": "0.65 eV, 34% of their mean size (0.05 eV without RPBE)", "signs": "agree"}, "desorption": {"about": "Whole, by detailed balance with an ideal gas, assuming that every collision sticks with no barrier, on 15 sites a nm². It may react sooner. The adsorbate's atoms vibrate harmonically on a rigid slab, with imaginary modes and those under 50 cm⁻¹ raised to that, which understates the entropy of what is loosely bound.", "°C": [200, 300, 400], "rev-vdW-DF2_zero_point_change_on_adsorbing_eV": 0.11, "free_energy_of_adsorption_at_10_Pa_eV": {"rev-vdW-DF2": [-1.47, -1.21, -0.95], "r²SCAN+rVV10": [-1.83, -1.57, -1.31], "optB88-vdW": [-1.4, -1.14, -0.88], "RPBE": [-0.86, -0.6, -0.34]}, "log10_rate_constant_per_s": {"rev-vdW-DF2": [-11.5, -6.5, -3.0], "r²SCAN+rVV10": [-15.3, -9.6, -5.7], "optB88-vdW": [-10.7, -5.9, -2.5], "RPBE": [-4.9, -1.1, 1.6], "range": [10.4, 8.5, 7.3], "range_without_RPBE": [4.6, 3.7, 3.2]}}, "in_rev-vdW-DF2": {"bonded": "C to 1 Ni and 1 Si (×2)", "bonds_to_the_slab_Å": {"C1–Si(s)": [1.91], "C1–Ni(s)": [2.33], "C3–Si(s)": [1.86], "C3–Ni(s)": [2.17]}, "own_bonds_Å": {"C1–H2": 1.1, "C1–C3": 1.39, "C3–H4": 1.1}, "bader_charge_e": -1.42, "bader_charges_e": {"C1": -0.74, "H2": 0.05, "C3": -0.78, "H4": 0.06}, "work_function_eV": {"clean": 5.01, "with_it": 4.71}, "d_band_centre_of_the_bonded_atoms_when_clean_eV": -1.77, "largest_move_of_a_slab_atom_Å": 0.23, "wavenumbers_cm-1": "181 317 342 506 608 714 897 1051 1230 1323 2990 3028", "poses_and_their_eV_above_it_on_the_structures_mesh": [["C to 1 Ni and 1 Si (×2)", 0.0], ["C to 1 Si (×2)", 0.04]], "structure_Å": "C1 0.00 0.00 1.38; H2 0.11 0.68 2.24; C3 0.52 -1.29 1.50; H4 0.99 -1.62 2.43; Si(s) -1.27 0.44 0.03; Ni(s) 1.90 -0.38 0.09; Si(s) 0.61 -2.29 -0.06"}, "run_times": ["a search for a fragment's poses with the learned potential PET-MAD (84 atoms): 178 s on 16 vCPUs (AMD EPYC).", "relaxations with a learned potential, and not DFT (84 atoms): 8 s on one shared H100.", "rev-vdW-DF2 relaxation of a slab, 4 runs (80 to 84 atoms): 40 to 201 s each on 16 vCPUs (AMD EPYC, Intel Xeon).", "rev-vdW-DF2 single point on a slab, with a search for lower electronic states, 4 runs (80 to 84 atoms): 25 to 808 s each on 16 vCPUs (AMD EPYC, Intel Xeon).", "r²SCAN+rVV10 single point on a slab, with a search for lower electronic states, 2 runs (80 to 84 atoms): 139 to 243 s each on 16 vCPUs (AMD EPYC, Intel Xeon).", "optB88-vdW single point on a slab, with a search for lower electronic states, 2 runs (80 to 84 atoms): 48 to 62 s each on 16 vCPUs (AMD EPYC, Intel Xeon).", "RPBE single point on a slab, with a search for lower electronic states, 2 runs (80 to 84 atoms): 28 to 174 s each on 16 vCPUs (AMD EPYC, Intel Xeon).", "rev-vdW-DF2 force constants of an adsorbate by finite differences in the DFT code (84 atoms): 505 s on 16 vCPUs (Intel Xeon)."]}